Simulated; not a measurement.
{"formula": "MgP4", "space_group": "P2_1/c", "property": "surface energy and band edges", "of": {"face": "(0 1 0)", "termination": "P, with P at 0.95 Å beneath it as cut"}, "method": {"name": "r²SCAN on a slab, with HSE06 for the band edges that are marked so", "program": "dft", "known_error": "In our tests on ten faces, ionisation energies were on average 0.4 eV off in HSE06 and 0.8 in r²SCAN, and up to 1.1 and 1.7 too low (MgO), and seven faces' affinities 0.3 and 0.4 eV off on average, and up to 0.9 and 1.2; the surface energy is untested."}, "notes": ["The band edges are the crystal's own, and leave out the face's states in the gap.", "The cut isn't flat, but goes round some atoms.", "The cut breaks 10.3 Mg–P (2.65 to 2.88 Å) and 5.2 P–P (2.18 Å) bonds per nm², for the two new faces together.", "The slab is bare and stoichiometric. A learned potential (PET-OMat) chose its cut and starting positions, from which r²SCAN relaxed it, with its middle held. A reconstruction may have been missed."], "caution": "Some of these results are doubtful; see the notes after them.", "structure": {"cell": {"a": 5.176, "b": 5.104, "c": 7.56, "beta": 98.76}, "sites": [["Mg", "2a", 0, 0, 0], ["P", "4e", 0.2536, 0.206, 0.7536], ["P", "4e", 0.3975, 0.6086, 0.0994]], "relaxed_in": "r²SCAN", "starting_structure": "a measured one from the Crystallography Open Database", "slab": {"atoms": 40, "thickness_A": 20.4, "surface_cell": {"a": 5.18, "b": 7.56, "gamma": 98.8}}}, "values": {"surface_energy_J_per_m2": 0.89, "ionisation_energy_eV": 5.19, "electron_affinity_eV": 4.42, "ionisation_energy_hse06_eV": 5.46, "electron_affinity_hse06_eV": 4.26, "gap_at_face_eV": 0.6, "filled_surface_states_above_valence_top_eV": 0.17, "tensile_surface_stress_averaged_over_directions_N_per_m": 1.1, "outer_atoms_move_out_from_slab_middle_A": {"P": -0.89}}, "ground_state": {"method": "r²SCAN", "program": "dft", "energy_above_hull_meV_per_atom": 0, "magnetic_order": "none"}, "notes_on_the_results": {"notes": ["Relaxing forms new P–P bonds of 2.24 Å in place of severed ones.", "It moves P atoms by up to 1.6 Å, so the values are of a face that has rearranged, and may no longer end as it was cut.", "The remaining notes are on the crystal's structure and ground state.", "At its size, the gap in r²SCAN is typically 20 to 40% too narrow, by our tests, and can be under half the real one."]}, "run_times": {"this_property": ["The learned potential PET-OMat, first guess at the structure, which DFT may not use (10 atoms): 8 s on 4 vCPUs (AMD EPYC).", "The learned potential PET-OMat, screening and relaxations of candidate slabs, 3 runs (at most 128 atoms): from 59 s (1 face) to 5.0 min (12 faces) on 16 vCPUs, summing to 7.3 min.", "r²SCAN relaxation in a fixed cell, 11 runs (cell with vacuum): from 20 s (20 atoms, 25 k-points, 8 steps) to 90 s (60 atoms, 25 k-points, 7 steps) on 16 vCPUs, summing to 7.9 min.", "r²SCAN single point, 20 runs: from 4 s (20 atoms, 80 k-points) to 4.6 min (60 atoms, 64 k-points, cell with vacuum) on 16 vCPUs, summing to 15 min.", "r²SCAN single point, 6 runs: from 11 s (10 atoms, 168 k-points) to 36 s (30 atoms, 12 k-points, cell with vacuum) on 4 vCPUs (AMD EPYC), summing to 2.3 min.", "r²SCAN single point with band energies, 4 runs (cell with vacuum): from 50 s (30 atoms, 36 k-points, bands at 38 k-points) to 64 s (40 atoms, 24 k-points, bands at 29 k-points) on 16 vCPUs (AMD EPYC), summing to 3.8 min.", "r²SCAN single point with band energies, 2 runs (10 atoms, bands at 1 k-point): 7 s (90 k-points) and 8 s (96 k-points) on 4 vCPUs (AMD EPYC).", "HSE06 single point with band energies (10 atoms, 90 k-points, bands at 1 k-point): 19 s on 16 vCPUs (AMD EPYC).", "HSE06 single point, 5 runs (cell with vacuum): from 3.8 min (20 atoms, 16 k-points) to 24 min (40 atoms, 8 k-points) on 16 vCPUs (AMD EPYC), summing to 57 min.", "Together these used 25 vCPU-hours.", "These runs were for 5 cuts of its faces together."]}}